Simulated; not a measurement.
{"formula": "Sc2CoAuC", "space_group": "P4/mmm", "property": "electric field gradients and quadrupole couplings", "method": {"name": "r²SCAN", "program": "dft", "known_error": "These runs use the DFT code's usual PAW data, as the ground state did."}, "notes": ["The gradients are for atoms at rest. Vzz is the tensor's principal value of largest size. A coupling is the size of eQVzz/h, for the isotope's tabulated quadrupole moment Q (Stone, IAEA, INDC(NDS)-0833, 2021).", "Spin–orbit coupling is left out, which can move the gradients at and beside Au. In our tests it moved some heavy elements' by next to nothing, and Bi's in Bi₂Se₃ by over half.", "The gradients are those of the magnetic state, whose order, uneven filling of the orbitals or slight distortion can give a site a gradient or an asymmetry that the structure's symmetry forbids. Where it makes a site's atoms differ, the largest is given. An NQR line leaves out the hyperfine field of that order, which would split it.", "The remaining notes are on the crystal's structure and ground state.", "r²SCAN can give a metal moments that are too large, or that the real one lacks, and can choose the wrong order."], "caution": "Some of these results are doubtful; see the notes after them.", "structure": {"cell": {"a": 4.606, "c": 3.609}, "sites": [["Sc", "2e", 0, 0.5, 0.5], ["Co", "1a", 0, 0, 0], ["Au", "1c", 0.5, 0.5, 0], ["C", "1b", 0, 0, 0.5]], "relaxed_in": "r²SCAN", "starting_structure": "a calculated one from the Open Quantum Materials Database"}, "values": {"sites": {"Sc": {"Vzz_1e21_V_per_m2": -6.88, "asymmetry": 0.16, "isotope": "45Sc", "quadrupole_coupling_size_MHz": 36.6, "highest_NQR_line_MHz": 7.82}, "Co": {"Vzz_1e21_V_per_m2": -7.43, "asymmetry": 0.0, "isotope": "59Co", "quadrupole_coupling_size_MHz": 75.5, "highest_NQR_line_MHz": 16.2}, "Au": {"Vzz_1e21_V_per_m2": -1.69, "asymmetry": 0.0, "Vzz_axis": "along c", "isotope": "197Au", "quadrupole_coupling_size_MHz": 22.4, "highest_NQR_line_MHz": 11.2}, "C": {"Vzz_1e21_V_per_m2": -2.1, "asymmetry": 0.0}}}, "ground_state": {"method": "r²SCAN", "program": "dft", "energy_above_hull_meV_per_atom": 0, "magnetic_order": "antiferromagnetic"}, "notes_on_the_results": {"notes": ["At Au, a coarser mesh of k-points changes the gradient by 7%.", "By Löwdin's projections in the DFT code, Au's d orbitals hold 9.62 electrons, and dxy + dx²−y² − (dxz + dyz)/2 − dz² is +0.04, with z along the axis of Vzz. These counts move charge from anions to cations, so they compare only between sites with like neighbours, and to about 0.03 electron. A positive imbalance makes Vzz more positive, but uneven p orbitals, which aren't counted, often outweigh it.", "The gradient at Au is less sure than the known error says. Those of linear gold(I) were 11 to 38% too small, and those of square-planar gold(III) up to 1.9 mm/s off, most of all where the measured one is near zero.", "At Sc, Co and C, a coarser mesh of k-points may change the gradient by up to a quarter, or by 0.04 × 10²¹ V/m² where it is small."]}, "run_times": {"this_property": ["r²SCAN single point with electric field gradients (10 atoms, 2,592 k-points, spin-polarised): 44 s on 16 vCPUs (Intel Xeon).", "r²SCAN single point with electric field gradients on a coarser k-mesh as a check (10 atoms, 1,210 k-points, spin-polarised): 1.9 min on 4 vCPUs (Intel Xeon).", "r²SCAN single point (10 atoms, 576 k-points, spin-polarised): 78 s on 4 vCPUs (AMD EPYC).", "Together these used 24 vCPU-minutes."]}}